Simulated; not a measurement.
{"formula": "Sr3Mg4Ga4", "space_group": "Immm", "property": "orbital make-up of the electronic states", "method": {"name": "r²SCAN, with Löwdin's projections of the states", "program": "our DFT code", "known_error": "In our tests on 61 crystals, our DFT code and VASP agreed within 0.05 eV on a centre and 1 point on a share nine times in ten, but another choice of orbitals often changes a share by 10 to 60% of itself, and typically moves a centre by 0.1 eV, or by 0.3 for an early metal's d and 0.7 for a metal's p."}, "notes": ["Our DFT code projects the states on free atoms' orbitals, made orthogonal by Löwdin's method, and our own script averages over energy, so counts and shares are approximate.", "A shell's centre is the mean energy of the middle 80% of its filled states, over all its element's atoms, and its marks are the means around their 10% and 90% points. Its count includes its share of the bonds, so a formally empty shell has one too.", "Energies are from the Fermi level, and states are counted down to −17 eV. A shell may have gaps between its marks, so its centre is a mean and needn't be a level. Weight in a distant band can pull a mark far out, and the centre too.", "Densities of states are of both spins, and are converged to about 5%, except beside narrow peaks and in dips. Those at the Fermi level are averaged over about 0.1 eV, so beside a steep edge they take in its tail.", "The rest of the states lies in shells that aren't named, such as most elements' outer s, or in no orbital, as between the atoms. Most metals' empty p shells aren't projected on, so their neighbours' counts and shares take in part of that weight.", "The empty d shell of Sr is projected on for the shares, and not for the counts.", "The d shell of Sr is wide enough to take in part of the neighbours' states, so its weight at the Fermi level can be too high."], "caution": "The crystal's structure or ground state is in some doubt; see the notes after the results.", "structure": {"cell": {"a": 4.268, "b": 4.711, "c": 29.008}, "sites": [["Sr", "2a", 0, 0, 0], ["Sr", "4j", 0.5, 0, 0.3525], ["Mg", "4i", 0, 0, 0.2524], ["Mg", "4j", 0.5, 0, 0.095], ["Ga", "4i", 0, 0, 0.455], ["Ga", "4j", 0.5, 0, 0.1896]], "relaxed_in": "r²SCAN", "starting_structure": "a calculated one from the Alexandria database"}, "values": {"filled_shells": {"Ga 4s": {"electrons_per_atom": 1.6, "centre_eV": -6.0, "lower_mark_eV": -7.3, "upper_mark_eV": -2.6}, "Ga 4p": {"electrons_per_atom": 3.3, "centre_eV": -1.53, "lower_mark_eV": -3.7, "upper_mark_eV": -0.3}}, "states_at_the_fermi_level_per_eV_per_atom": 0.48, "mean_states_per_eV_per_atom_in_ranges_from_the_fermi_level": {"−1.5 to 0 eV": 0.58, "−0.3 to 0 eV": 0.5, "0 to 0.3 eV": 0.47, "0 to 1.5 eV": 0.42}, "shares_at_the_fermi_level_percent": {"Ga 4p": 57, "Sr 4d": 30, "Ga 4s": 2, "the rest": 12}, "states_at_the_fermi_level_per_eV_per_atom_of_its_element": {"Sr 4d": 0.52, "Ga 4s": 0.023, "Ga 4p": 0.76}}, "ground_state": {"method": "r²SCAN", "program": "our DFT code", "energy_above_hull_meV_per_atom": 59, "magnetic_order": "none"}, "notes_on_the_results": {"notes": ["Within 1.5 eV of the Fermi level the density of states, per eV and atom and averaged over about 0.1 eV, is highest (0.71) at −0.70 eV. It stays above half of that from −1.83 to +1.23 eV, which reaches beyond those 1.5 eV. Within 1.5 eV of the Fermi level it is lowest (0.33) at +1.45 eV.", "The remaining notes are on the crystal's structure and ground state.", "Another structure of this formula, one from Alexandria in space group Immm too but with its atoms arranged differently, lies 21 meV per atom below the crystal."]}, "run_times": {"this_property": ["Our DFT code, r²SCAN single point with density of states, 2 runs (11 atoms, 9×9×9 k-mesh, 16×16×16 k-mesh for the density of states): 61 to 75 s each on 16 vCPUs (AMD EPYC).", "Of these, the runs added for the analysis of the shells (methods run: r²SCAN) used 20 vCPU-minutes.", "Of these, the runs added for the analysis of the Fermi level (methods run: r²SCAN) used 16 vCPU-minutes.", "A calculation may also rest on runs that weren't added for it."]}}